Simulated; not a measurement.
{"formula": "TlBaPuCl6", "space_group": "Cc", "property": "electric field gradients and quadrupole couplings", "method": {"name": "r²SCAN+U (U = 1 eV on Pu)", "program": "dft", "known_error": "In our tests on 74 crystals, none a known magnet or with a U, 83 quadrupole couplings lay typically 10% from the measured ones, but small ones can be far off, and in four salts with nearly degenerate d orbitals Fe's Mössbauer splittings were mostly 1.6 to 3 times too large."}, "notes": ["The gradients are for atoms at rest. Vzz is the tensor's principal value of largest size. A coupling is the size of eQVzz/h, for the isotope's tabulated quadrupole moment Q (Stone, IAEA, INDC(NDS)-0833, 2021). A site's number counts its element's sites in the structure's order.", "Spin–orbit coupling is left out, which can move the gradients at and beside Tl and Pu. In our tests it moved some heavy elements' by next to nothing, and Bi's in Bi₂Se₃ by over half.", "We haven't compared a gradient at Tl with measurement, so the known error doesn't cover it.", "The gradients are those of the magnetic state, whose order, uneven filling of the orbitals or slight distortion can give a site a gradient or an asymmetry that the structure's symmetry forbids. Where it makes a site's atoms differ, the largest is given. An NQR line leaves out the hyperfine field of that order, which would split it.", "The remaining notes are on the crystal's structure and ground state.", "With spin–orbit coupling a gap in r²SCAN+U is usually too narrow, so it needn't be nearer the real one than the gap without.", "r²SCAN+U can choose the wrong magnetic order, or give one to a crystal that really has none."], "caution": "Some of these results are doubtful; see the notes after them.", "values": {"sites": {"Tl": {"Vzz_1e21_V_per_m2": 1.36, "asymmetry": 0.47}, "Ba": {"Vzz_1e21_V_per_m2": 6.58, "asymmetry": 0.17, "isotope": "137Ba", "quadrupole_coupling_size_MHz": 37.6, "highest_NQR_line_MHz": 18.9}, "Pu": {"Vzz_1e21_V_per_m2": null}, "Cl1": {"Vzz_1e21_V_per_m2": -3.72, "asymmetry": 0.42, "Vzz_axis": "at 85° to its shortest bond (to Pu)", "isotope": "35Cl", "quadrupole_coupling_size_MHz": 7.35, "highest_NQR_line_MHz": 3.78}, "Cl2": {"Vzz_1e21_V_per_m2": -3.12, "asymmetry": 0.59, "Vzz_axis": "at 85° to its shortest bond (to Pu)", "isotope": "35Cl", "quadrupole_coupling_size_MHz": 6.17, "highest_NQR_line_MHz": 3.26}, "Cl3": {"Vzz_1e21_V_per_m2": -3.67, "asymmetry": 0.46, "Vzz_axis": "at 87° to its shortest bond (to Pu)", "isotope": "35Cl", "quadrupole_coupling_size_MHz": 7.25, "highest_NQR_line_MHz": 3.75}, "Cl4": {"Vzz_1e21_V_per_m2": -2.93, "asymmetry": 0.87, "Vzz_axis": "at 88° to its shortest bond (to Pu)", "isotope": "35Cl", "quadrupole_coupling_size_MHz": 5.79, "highest_NQR_line_MHz": 3.24}, "Cl5": {"Vzz_1e21_V_per_m2": 3.37, "asymmetry": 0.93, "Vzz_axis": "towards a neighbouring Pu", "isotope": "35Cl", "quadrupole_coupling_size_MHz": 6.65, "highest_NQR_line_MHz": 3.77}, "Cl6": {"Vzz_1e21_V_per_m2": 3.35, "asymmetry": 0.88, "Vzz_axis": "towards a neighbouring Pu", "isotope": "35Cl", "quadrupole_coupling_size_MHz": 6.63, "highest_NQR_line_MHz": 3.72}}}, "structure": {"cell": {"a": 7.669, "b": 13.329, "c": 10.501, "beta": 90.01}, "sites": [["Tl", "4a", 0, 0.0001, 0], ["Ba", "4a", 0.0001, 0.3339, 0.7152], ["Pu", "4a", 0.4991, 0.1676, 0.6539], ["Cl", "4a", 0.077, 0.4919, 0.9999], ["Cl", "4a", 0.1981, 0.2151, 0.996], ["Cl", "4a", 0.2177, 0.2067, 0.5021], ["Cl", "4a", 0.2766, 0.0235, 0.7499], ["Cl", "4a", 0.3217, 0.3717, 0.2525], ["Cl", "4a", 0.3994, 0.3496, 0.7506]], "relaxed_in": "r²SCAN+U (U = 1 eV on Pu)", "starting_structure": "a calculated one from the Alexandria database"}, "ground_state": {"method": "r²SCAN+U", "program": "dft", "energy_above_hull_meV_per_atom": 59, "magnetic_order": "ferromagnetic", "kind_of_order_is_decided_in_this_method": false}, "notes_on_the_results": {"notes": ["In 10²¹ V/m², Vzz comes out as +27.5 (asymmetry 0.27) at Pu. That isn't given as a value, since the f shell may be partly filled, and this calculation can't be relied on for which of its orbitals are filled.", "By Löwdin's projections, Cl1's p orbital along the axis of Vzz holds 1.84 electrons, and the two across it 1.80 each on average; Cl3's p orbital along the axis of Vzz holds 1.84 electrons, and the two across it 1.80 each on average; Cl5's p orbital along the axis of Vzz holds 1.77 electrons, and the two across it 1.83 each on average. These counts move charge from anions to cations, so they compare only between sites with like neighbours, and to about 0.03 electron. In our tests an imbalance of under 0.2 electron followed the gradient poorly.", "Where the asymmetry is near 1, Vzz's sign and axis say little.", "The remaining notes are on the crystal's structure and ground state.", "The crystal's relaxation moved far from the starting structure.", "The crystal's structure is within 0.1 Å of space group P31c.", "The crystal's relaxation began in space group P-31c with 18 atoms in the primitive cell, and didn't keep that symmetry.", "The ground state's moments on plutonium are the spins alone, without the orbital moments that spin–orbit coupling brings. The real moments on plutonium, and their order, may be quite different, or they may vanish.", "The magnetic order is undecided, since the lowest states are too close to rank with confidence.", "The electrons with a U may settle in several states, and this is the lowest that a search found in this cell. An order of f orbitals can distort a crystal far more here than it really does."]}, "run_times": {"this_property": ["r²SCAN+U single point with electric field gradients (18 atoms, 81 k-points, spin-polarised): 3.2 min on 16 vCPUs (Intel Xeon).", "r²SCAN+U single point (18 atoms, 81 k-points, spin-polarised): 2.6 min on 16 vCPUs (Intel Xeon).", "Together these used 94 vCPU-minutes."]}}